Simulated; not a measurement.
{"formula": "CaAu3Ga", "space_group": "Pa-3", "property": "plasma frequency and Fermi velocity", "method": {"name": "r²SCAN", "program": "The DFT code and BoltzTraP2 26.3.1", "known_error": "In our tests on 28 metals, its plasma frequencies missed the measured ones by 13% in the median and were mostly too high, most of all in the magnets Fe and FeSn, at 1.7 and 2.6 times the measured."}, "notes": ["BoltzTraP2 interpolated the bands from 295 irreducible k-points. The sums over the Fermi surface are at 300 K, without spin–orbit coupling. The plasma frequency is Drude's, unscreened. All electrons are taken to have one mean free path λ, which isn't calculated. Correlations that make electrons heavier are left out."], "structure": {"cell": {"a": 9.196}, "sites": [["Ca", "8c", 0.1103, 0.1103, 0.1103], ["Au", "24d", 0.0711, 0.737, 0.1327], ["Ga", "8c", 0.384, 0.384, 0.384]], "relaxed_in": "r²SCAN", "starting_structure": "a measured one from the Crystallography Open Database"}, "values": {"plasma_frequency_eV": 2.59, "rms_fermi_velocity_1e5_m_per_s": 4.09, "resistivity_times_mean_free_path_1e-16_ohm_m2": 31.8}, "ground_state": {"method": "r²SCAN", "program": "dft", "energy_above_hull_meV_per_atom": 0, "magnetic_order": "none"}, "notes_on_the_results": {"notes": ["On their own k-mesh, these sums have 0.30 states per eV and atom at the Fermi level."]}, "run_times": {"this_property": ["r²SCAN single point with band energies, 9 runs (40 atoms, 54 k-points): from 23 s (bands at 11 k-points) to 4.8 min (bands at 320 k-points) on 16 vCPUs, summing to 25 min.", "BoltzTraP2, band interpolation and Boltzmann transport, 5 runs (40 atoms, 8 bands): from 2 s (11 irreducible k-points) to 3 s (295 irreducible k-points) on 4 vCPUs (AMD EPYC), summing to 13 s.", "Together these used 6.6 vCPU-hours."]}}